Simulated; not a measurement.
{"formula": "La6Ge2AsSe3", "space_group": "C2/m", "property": "relaxed structure and formation energy", "method": {"name": "r²SCAN+rVV10", "program": "dft"}, "notes": ["A learned potential took the relaxation's first steps, and DFT finished it. No distortion of lower symmetry was looked for, except any that an order of spins or orbitals brings, so the crystal may be unstable against one.", "The hull is built from a list of measured and predicted phases of these elements, in the same method. Most of those were relaxed by a learned potential and then loosely by DFT, which in a few left the potential's cell as it was.", "The states at the Fermi level are averaged over about 0.1 eV.", "A label such as La1 counts that element's sites, in the structure's order.", "Our list of phases has no other structure of this formula, so none was compared."], "values": {"formation_energy_eV_per_atom": -1.835, "energy_above_hull_meV_per_atom": 0, "cohesive_energy_eV_per_atom": 5.56, "band_gap_eV": 0.0, "states_at_fermi_level_per_eV_per_atom": 0.21, "unenhanced_sommerfeld_coefficient_mJ_per_K2_per_mol_of_atoms": 0.51, "density_g_per_cm3": 6.07, "volume_Å3_per_atom": 29.44, "magnetic_order": "none", "dimensions_of_bonding": 3, "is_polar": false, "nearest_neighbours_Å": {"La–Ge": 3.01, "La–As": 3.05, "La–Se": 3.12}, "neighbours": {"La1": "2 Ge at 3.03 Å, 1 As at 3.06 Å and 3 Se at 3.13 Å", "La2": "3 Ge at 3.06 Å and 3 Se (1 at 3.13 and 2 at 3.14 Å)", "La3": "1 Ge at 3.01 Å, 2 As at 3.05 Å and 3 Se (2 at 3.12 and 1 at 3.13 Å)", "Ge": "6 La (1 at 3.01, 2 at 3.03 and 3 at 3.06 Å) [octahedron]", "As": "6 La (4 at 3.05 and 2 at 3.06 Å) [AsLa₆ octahedron]", "Se1 and Se2": "6 La at 3.12 to 3.14 Å [SeLa₆ octahedron]"}, "lowest_mixture_of_other_formulas": [{"formula": "La3GeSe2", "space_group": "Immm", "share_of_atoms": 0.7, "formation_energy_eV_per_atom": -1.928, "structure_is_from": "OQMD"}, {"formula": "La6As5Se", "space_group": "C2/m", "share_of_atoms": 0.2, "formation_energy_eV_per_atom": -1.95, "structure_is_from": "Alexandria"}, {"formula": "LaGe", "space_group": "Cmcm", "share_of_atoms": 0.1, "formation_energy_eV_per_atom": -0.961, "structure_is_from": "the Materials Project"}], "energy_above_that_mixture_meV_per_atom": 0}, "structure": {"cell": {"a": 19.026, "b": 4.369, "c": 8.728, "beta": 103.16}, "sites": [["La", "4i", 0.1652, 0, 0.09], ["La", "4i", 0.169, 0, 0.5777], ["La", "4i", 0.4969, 0, 0.754], ["Ge", "4i", 0.3343, 0, 0.6687], ["As", "2a", 0, 0, 0], ["Se", "2c", 0, 0, 0.5], ["Se", "4i", 0.3343, 0, 0.1662]], "relaxed_in": "r²SCAN+rVV10", "before_relaxation": {"source": "a calculated one from the Alexandria database", "space_group": "C2/m", "cell": {"a": 19.073, "b": 4.384, "c": 8.753, "beta": 103.13}, "sites": [["La", "4i", 0.1651, 0, 0.0892], ["La", "4i", 0.1686, 0, 0.5781], ["La", "4i", 0.4973, 0, 0.7541], ["Ge", "4i", 0.3342, 0, 0.6685], ["As", "2a", 0, 0, 0], ["Se", "2c", 0, 0, 0.5], ["Se", "4i", 0.3342, 0, 0.1664]]}}, "notes_on_the_results": {"notes": ["Through its 1 As and 3 Se, La1 shares edges with 5 La, and corners with 10 La (La–As/Se–La 88 to 180°). Through its 3 Se, La2 shares edges with 3 La, and corners with 9 La (La–Se–La 88 to 180°). Through its 2 As and 3 Se, La3 shares edges with 8 La, and corners with 9 La (La–As/Se–La 88 to 180°). That count leaves out Ge.", "The formation energy is relative to double hcp La, diamond Ge, grey As and trigonal Se.", "The relaxed crystal is itself among the listed phases, one from Alexandria.", "No lower state came from starting with parallel spins."], "on_the_method": {"known_error": "On compounds with a large volume per atom in our tests, it missed measured formation enthalpies by 0.06 eV per atom and volumes by 1.7% on average. Its competing phases and elements may have used any of our builds. Put on one zero, their energies agreed within 0.13 meV per atom in nine of ten, but about one magnetic run in fifty ended in another state."}}, "run_times": {"relaxation_and_ground_state": ["The learned potential PET-MAD, first guess at the structure, which DFT may not use (12 atoms): 12 s on 4 vCPUs (AMD EPYC).", "r²SCAN+rVV10 single point (12 atoms, 36 k-points, spin-polarised): 27 s on 4 vCPUs (AMD EPYC).", "r²SCAN+rVV10 single point, 4 runs (12 atoms): from 7 s (96 k-points, light settings) to 19 s (288 k-points) on 16 vCPUs (AMD EPYC), summing to 54 s.", "r²SCAN+rVV10 relaxation (12 atoms, 120 k-points, 5 steps): 22 s on 16 vCPUs (AMD EPYC).", "r²SCAN+rVV10 single point with band energies (12 atoms, 144 k-points, bands at 204 k-points): 33 s on 16 vCPUs (AMD EPYC).", "Together these used 32 vCPU-minutes."]}}